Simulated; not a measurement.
{"formula": "Cr3FeAs4", "space_group": "P2/m", "property": "orbital make-up of the electronic states", "method": {"name": "r²SCAN, with Löwdin's projections of the states", "program": "our DFT code", "known_error": "In our tests on 61 crystals, our DFT code and VASP agreed within 0.05 eV on a centre and 1 point on a share nine times in ten, but another choice of orbitals often changes a share by 10 to 60% of itself, and typically moves a centre by 0.1 eV, or by 0.3 for an early metal's d and 0.7 for a metal's p."}, "notes": ["Our DFT code projects the states on free atoms' orbitals, made orthogonal by Löwdin's method, and our own script averages over energy, so counts and shares are approximate.", "A shell's centre is the mean energy of the middle 80% of its filled states, over all its element's atoms, and its marks are the means around their 10% and 90% points. Its count includes its share of the bonds, so a formally empty shell has one too.", "Energies are from the Fermi level, and states are counted down to −12 eV, or −17 for Cr 3d, As 4s and As 4p. A shell may have gaps between its marks, so its centre is a mean and needn't be a level. Weight in a distant band can pull a mark far out, and the centre too.", "Densities of states are of both spins, and are converged to about 5%, except beside narrow peaks and in dips. Those at the Fermi level are averaged over about 0.1 eV, so beside a steep edge they take in its tail.", "The rest of the states lies in shells that aren't named, such as most elements' outer s, or in no orbital, as between the atoms. Most metals' empty p shells aren't projected on, so their neighbours' counts and shares take in part of that weight.", "The remaining notes are on the crystal's structure and ground state.", "r²SCAN puts the magnetic metals Cr, Fe and Co too low in energy beside many of their compounds, so one that has been made can seem unstable, most of all where that element is among its competing phases.", "r²SCAN can give a metal moments that are too large, or that the real one lacks, and can choose the wrong order.", "r²SCAN's large moments on Cr made several metals' volumes over 5% too large in our tests."], "structure": {"cell": {"a": 5.51, "b": 3.712, "c": 6.507, "beta": 90.12}, "sites": [["Cr", "1a", 0, 0, 0], ["Cr", "1d", 0.5, 0, 0], ["Cr", "1f", 0, 0.5, 0.5], ["Fe", "1h", 0.5, 0.5, 0.5], ["As", "2m", 0.2541, 0, 0.6685], ["As", "2n", 0.2527, 0.5, 0.1685]], "relaxed_in": "r²SCAN", "starting_structure": "a calculated one from the Materials Project"}, "values": {"filled_shells": {"Cr 3d": {"electrons_per_atom": 4.9, "centre_eV": -2.35, "lower_mark_eV": -5.0, "upper_mark_eV": -0.9}, "Fe 3d": {"electrons_per_atom": 6.5, "centre_eV": -3.43, "lower_mark_eV": -5.1, "upper_mark_eV": -0.8}, "As 4s": {"electrons_per_atom": 1.6, "centre_eV": -11.4, "lower_mark_eV": -12.5, "upper_mark_eV": -8.3}, "As 4p": {"electrons_per_atom": 3.8, "centre_eV": -3.49, "lower_mark_eV": -5.7, "upper_mark_eV": -1.2}}, "states_at_the_fermi_level_per_eV_per_atom": 0.28, "mean_states_per_eV_per_atom_in_ranges_from_the_fermi_level": {"−1.5 to 0 eV": 0.61, "−0.3 to 0 eV": 0.35, "0 to 0.3 eV": 0.32, "0 to 1.5 eV": 0.63}, "shares_at_the_fermi_level_percent": {"Cr 3d": 37, "As 4p": 36, "Fe 3d": 20, "As 4s": 3, "the rest": 5}, "states_at_the_fermi_level_per_eV_per_atom_of_its_element": {"Cr 3d": 0.28, "Fe 3d": 0.46, "As 4s": 0.015, "As 4p": 0.2}}, "ground_state": {"method": "r²SCAN", "program": "our DFT code", "energy_above_hull_meV_per_atom": 33, "magnetic_order": "ferrimagnetic"}, "notes_on_the_results": {"notes": ["Within 1.5 eV of the Fermi level the density of states, per eV and atom and averaged over about 0.1 eV, is highest (1.14) at −1.45 eV. Within 1.5 eV of the Fermi level it is lowest (0.27) at +0.05 eV.", "The remaining notes are on the crystal's structure and ground state.", "The crystal's relaxation began in space group Pm with 8 atoms in the primitive cell, and ended within 0.03 Å of the higher symmetry of space group P2/m."]}, "run_times": {"this_property": ["Our DFT code, r²SCAN single point with density of states (8 atoms, 420 k-points, 2,160-point k-mesh for the density of states, spin-polarised): 1.8 min on 16 vCPUs (AMD EPYC)."]}}